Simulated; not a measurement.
{"formula": "TiTa3Mo2", "space_group": "P4/mmm", "property": "Bader charges", "method": {"name": "r²SCAN, with Bader's analysis of the density", "program": "our DFT code", "known_error": "In our tests on over 100 crystals, our DFT code's and VASP's mean charges of an element differed by 0.01 e in the median, and by about 0.3 e at most, in perchlorates, where our DFT code's match a calculation with all the electrons."}, "notes": ["Sites are numbered by element in the order of the structure's list, and are given only where an element's atoms differ by 0.05 e or more.", "A Bader charge is not an oxidation state: in a salt it's usually smaller, and in an alloy it also counts how the atoms share the space.", "Our own script averages the atoms' charges, and gives any maximum of the density on a bond between two like atoms of a non-metal or metalloid to those atoms.", "Electrons between the atoms, as in an electride, count as an atom's unless the density has a maximum there.", "The values leave out spin–orbit coupling."], "values": {"mean_charges_e": {"Ti": 0.93, "Ta": 0.12, "Mo": -0.65}, "charges_of_unlike_sites_e": {"Ta1": 0.58, "Ta2": -0.1}, "mean_basin_volumes_Å3": {"Ti": 11.9, "Ta": 18.0, "Mo": 18.0}}, "structure": {"cell": {"a": 3.228, "c": 9.766}, "sites": [["Ti", "1a", 0, 0, 0], ["Ta", "1d", 0.5, 0.5, 0.5], ["Ta", "2h", 0.5, 0.5, 0.1781], ["Mo", "2g", 0, 0, 0.3329]], "relaxed_in": "r²SCAN", "starting_structure": "a calculated one from the Alexandria database"}, "ground_state": {"method": "r²SCAN", "program": "our DFT code", "energy_above_hull_meV_per_atom": 42, "magnetic_order": "none"}, "run_times": {"this_property": ["Our DFT code, r²SCAN single point with Bader charges (6 atoms, 864 k-points): 24 s on 4 vCPUs (AMD EPYC)."]}}